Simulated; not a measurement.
{"formula": "CeSn3", "space_group": "Pm-3m", "property": "relaxed structure and ground state", "method": {"name": "rVV10", "program": "VASP 6.6.1", "in_general": "The crystal is relaxed with density functional theory in VASP, a plane-wave PAW code, using rVV10, a nonlocal van der Waals functional, with spin. DFT starts from a learned potential's guess (PET-MAD or PET-OMat) where that lies near the starting structure, and from the starting structure too where the guess goes far. A few collinear magnetic orders are tried wherever a moment survives, and the relaxation keeps the starting symmetry unless such an order lowers it. All this is at 0 K, for perfectly ordered crystals, without zero-point energy, spin–orbit coupling or a Hubbard U. VASP gives the energies, forces and stresses, and our own optimiser moves the atoms and the cell, with the stress corrected for the finite cutoff.", "caveats": ["A partly filled f shell can have several states, which VASP didn't search, so this one may not be the lowest. We haven't tested this functional against measurements on such crystals."]}, "notes": ["Ce's 4f electrons are in the valence. Functionals often place such levels poorly, and we haven't tested rVV10 on them.", "A partly filled f shell can have several states, which VASP didn't search, so this one may not be the lowest. We haven't tested this functional against measurements on such crystals."], "structure": {"cell": {"a": 4.779}, "sites": [["Ce", "1a", 0, 0, 0], ["Sn", "3c", 0, 0.5, 0.5]], "relaxed_in": "rVV10", "starting_structure": "a measured one from the Crystallography Open Database", "before_relaxation": {"space_group": "Pm-3m", "cell": {"a": 4.711}, "sites": [["Ce", "1a", 0, 0, 0], ["Sn", "3c", 0, 0.5, 0.5]]}}, "values": {"volume_Å3_per_atom": 27.28, "density_g_per_cm3": 7.55, "formation_energy_eV_per_atom": -0.518, "band_gap_eV": 0.0, "magnetic_order": "antiferromagnetic", "net_spin_moment_μB_per_formula_unit": 0.0, "largest_atomic_spin_moment_μB": 0.77}, "measured": ["Measured at an unlisted temperature: a = 4.711 Å (Wyckoff, The Structure of Crystals, supplement to the second edition, 1935; COD 5910151). Cells that old were often given in kX units, and so may be 0.2% too short. The relaxed volume is 4.4% larger."], "notes_on_the_results": {"notes": ["Relaxed CeSn₃: space group Pm-3m, 4 atoms in the primitive cell, 27.28 Å³ per atom, 7.55 g/cm³", "Neighbours: Ce has 12 Sn at 3.38 Å [cuboctahedron]. Sn has 4 Ce at 3.38 Å and 8 Sn at 3.38 Å [cuboctahedron].", "Formation energy: −0.518 eV per atom, from fcc Ce (space group Fm-3m) and grey Sn (space group Fd-3m).", "Magnetism: antiferromagnetic, with no net moment. Spins are opposed in all of the Ce–Ce pairs at 4.78 Å and in none at 6.76 Å. The spins form alternating (111) layers, 2.8 Å apart. The moments within atomic spheres, whose radii are about 0.4 of each atom's shortest bond and so grow with it, are Ce ±0.77 μB.", "This is the lowest state found from six collinear starts. On the structure relaxed from parallel spins, rougher runs with fewer k-points give the states these energies in meV per Ce, by the share of Ce–Ce pairs that are opposed: parallel, 0; this order (all at 4.78 Å), +5.8; 2/3 at 4.78 Å, +17.9; 1/6 at 4.78 Å, +22. With the full k-points, and relaxed only where that promised a gain, this state lies 9.3 meV per Ce below parallel spins. Relaxing this order promised next to no gain, so its structure is the one to which the parallel start relaxed. The list leaves out further states, from +28 up.", "Band gap (rVV10): none, so it is a metal. The density of states at the Fermi level, averaged over about 0.1 eV, is 1.33 per eV per atom."]}, "run_times": {"this_calculation": ["VASP, rVV10 single point, 7 runs: from 19 s (4 atoms, 256 k-points, light settings) to 2.7 min (8 atoms, 8×8×8 k-mesh, spin-polarised) on 16 vCPUs, summing to 9.8 min.", "VASP, rVV10 single point (16 atoms, 64 k-points, spin-polarised, light settings): 3.2 min on 32 vCPUs (Intel Xeon).", "The learned potential PET-OMat, finite-difference Hessian to precondition DFT's relaxation, 3 runs (4 atoms): 8 to 10 s each on 4 vCPUs (AMD EPYC), summing to 26 s.", "VASP, rVV10 relaxation, 3 runs (4 atoms, spin-polarised, 3 steps): from 1.8 min (256 k-points) to 3.5 min (11×11×11 k-mesh) on 16 vCPUs (Intel Xeon), summing to 8.8 min.", "VASP, rVV10 single point with band energies (8 atoms, 8×8×8 k-mesh, bands at 29 k-points, spin-polarised): 11 min on 16 vCPUs (AMD EPYC).", "Together these used 9.6 vCPU-hours."]}}